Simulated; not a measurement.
{"formula": "Ni2FeSnO6", "space_group": "R3", "property": "band gap", "method": {"name": "HSE06, without phonons or spin–orbit coupling", "program": "dft", "known_error": "In our tests HSE06 and r²SCAN disagreed on which magnets are half-metals, as on Co₂MnSi and Co₂FeSi, and we have no test of one spin's gap against measurement."}, "notes": ["HSE06 exaggerates a metal's splitting of the spins, and can make a half-metal of one that really has no such gap, or no moments.", "The calculation keeps the crystal's symmetry, so it could miss a gap that needs orbitals or charges to order, or atoms to pair.", "The remaining notes are on the crystal's structure and ground state.", "r²SCAN+U can choose the wrong magnetic order, or give one to a crystal that really has none."], "caution": "The crystal's structure or ground state is in some doubt; see the notes after the results.", "structure": {"cell": {"a": 5.102, "c": 13.771}, "sites": [["Ni", "3a", 0, 0, 0], ["Ni", "3a", 0, 0, 0.4993], ["Fe", "3a", 0, 0, 0.2044], ["Sn", "3a", 0, 0, 0.7025], ["O", "9b", 0.0062, 0.6979, 0.5968], ["O", "9b", 0.0112, 0.3042, 0.0975]], "relaxed_in": "r²SCAN+U (U = 2.4 eV on Ni and 2.5 eV on Fe)", "starting_structure": "a calculated one from the Alexandria database"}, "values": {"band_gap_eV": 0.0, "gap_of_one_spin_eV": 4.66, "sizes_of_the_largest_moments_within_atomic_spheres_μB": {"Fe": 4.01, "Ni": 1.47, "O": 0.13}}, "ground_state": {"method": "r²SCAN+U", "program": "dft", "energy_above_hull_meV_per_atom": 70, "band_gap_eV": 0.0, "band_gap_with_spin_orbit_eV": 0.0, "magnetic_order": "ferrimagnetic"}, "notes_on_the_results": {"notes": ["It is a half-metal in HSE06: the majority spin has a gap of 4.66 eV, with the Fermi level about 1.1 eV above the gap's lower edge.", "In r²SCAN+U it is a half-metal too.", "The remaining notes are on the crystal's structure and ground state.", "The crystal comes out as a metal with its U, which suits insulators: a U favours moments, and an order of charges or orbitals that would open a gap can be missed."]}, "run_times": {"this_property": ["HSE06 single point with band energies, 2 runs (10 atoms, 196 k-points, bands at 6 k-points, spin-polarised): 74 to 82 s each on 16 vCPUs (AMD EPYC).", "PBEsol+U single point, 2 runs (10 atoms, 3×3×3 k-mesh, spin-polarised): 6 to 7 s each on 4 vCPUs (AMD EPYC).", "PBEsol+U search for the lowest filling of the orbitals (10 atoms, 3×3×3 k-mesh, spin-polarised, light settings): 7 s on 4 vCPUs (AMD EPYC).", "Together these used 43 vCPU-minutes."]}}